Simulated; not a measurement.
{"formula": "Sm4Ge3S12", "space_group": "R3c", "property": "Bader charges", "method": {"name": "r²SCAN, with Bader's analysis of the density", "program": "our DFT code", "known_error": "In our tests on ten compounds of lanthanides with 4f in the core, our DFT code's charge on the lanthanide was 0.03 to 0.08 e higher than VASP's, and no other element's differed by more."}, "notes": ["Sites are numbered by element in the order of the structure's list, and are given only where an element's atoms differ by 0.05 e or more.", "A Bader charge is not an oxidation state: in a salt it's usually smaller, and in an alloy it also counts how the atoms share the space.", "Our own script averages the atoms' charges, and gives any maximum of the density on a bond between two like atoms of a non-metal or metalloid to those atoms.", "The remaining notes are on the crystal's structure and ground state.", "Sm is calculated as trivalent, with its 4f electrons held in the core, so their moment and levels are left out. Its PAW file is pslibrary's, regenerated with an added f projector that was set by agreement with VASP.", "Sm's empty 4f level may really lie below the conduction band, and narrow the gap.", "The gap in r²SCAN is usually too narrow, unless a real 4f level lies inside it."], "values": {"mean_charges_e": {"Sm": 2.0, "Ge": 1.44, "S": -1.03}, "charges_of_unlike_sites_e": {"S1": -1.0, "S2": -1.01, "S3": -1.09, "S4": -1.01}, "mean_basin_volumes_Å3": {"Sm": 17.9, "Ge": 12.1, "S": 26.4}}, "structure": {"cell": {"a": 19.312, "c": 7.896}, "sites": [["Sm", "6a", 0, 0, 0], ["Sm", "18b", 0.0064, 0.2345, 0.2154], ["Ge", "18b", 0.1467, 0.4678, 0.3299], ["S", "18b", 0.0633, 0.3927, 0.5317], ["S", "18b", 0.0884, 0.2023, 0.505], ["S", "18b", 0.1231, 0.0592, 0.2498], ["S", "18b", 0.1516, 0.3789, 0.1637]], "relaxed_in": "r²SCAN", "starting_structure": "a calculated one from the Materials Project"}, "ground_state": {"method": "r²SCAN", "program": "our DFT code", "energy_above_hull_meV_per_atom": 0, "magnetic_order_without_4f_moments": "none"}, "run_times": {"this_property": ["Our DFT code, r²SCAN single point with Bader charges (38 atoms, 54 k-points): 36 s on 16 vCPUs (AMD EPYC)."]}}